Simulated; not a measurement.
{"formula": "Tl4PbTe3", "space_group": "I4/mcm", "property": "relaxed structure and ground state", "method": {"name": "PBE", "program": "VASP 6.6.1", "in_general": "The crystal is relaxed with density functional theory in VASP, a plane-wave PAW code, using PBE, a GGA functional, with spin. DFT starts from a learned potential's guess (PET-MAD or PET-OMat) where that lies near the starting structure, and from the starting structure too where the guess goes far. A few collinear magnetic orders are tried wherever a moment survives, and the relaxation keeps the starting symmetry unless such an order lowers it. All this is at 0 K, for perfectly ordered crystals, without zero-point energy, spin–orbit coupling, a Hubbard U or long-range dispersion forces. VASP gives the energies, forces and stresses, and our own optimiser moves the atoms and the cell, with the stress corrected for the finite cutoff.", "caveats": ["Spin–orbit coupling, which is left out, may narrow or close this gap. In our tests on 186 insulators with lead, pooled over methods from PBE and r²SCAN to hybrids and G₀W₀, it took 0.3 eV off the gap in the median, and up to 1.4."]}, "values": {"volume_Å3_per_atom": 34.05, "density_g_per_cm3": 8.58, "formation_energy_eV_per_atom": -0.328, "band_gap_eV": 0.14, "least_direct_gap_eV": 0.14, "magnetic_order": "none"}, "structure": {"cell": {"a": 8.993, "c": 13.476}, "sites": [["Tl", "16l", 0.1463, 0.6463, 0.1579], ["Pb", "4c", 0, 0, 0], ["Te", "4a", 0, 0, 0.25], ["Te", "8h", 0.3356, 0.8356, 0]], "relaxed_in": "PBE", "starting_structure": "a measured one from the Crystallography Open Database", "before_relaxation": {"space_group": "I4/mcm", "cell": {"a": 8.849, "c": 13.059}, "sites": [["Tl", "16l", 0.1476, 0.6476, 0.162], ["Pb", "4c", 0, 0, 0], ["Te", "4a", 0, 0, 0.25], ["Te", "8h", 0.336, 0.836, 0]]}}, "measured": ["Measured at an unlisted temperature: a = 8.849 Å and c = 13.059 Å (Inorganic Materials (USSR) 24, 1265, 1988; COD 1539243). The relaxed volume is 6.6% larger. In the measured cell, the relaxed fractional coordinates put every atom within 0.06 Å of its measured place."], "notes_on_the_results": {"notes": ["Relaxed Tl₄PbTe₃: space group I4/mcm, 16 atoms in the primitive cell, 34.05 Å³ per atom, 8.58 g/cm³", "Neighbours: Tl has 5 Te (1 at 3.21, 2 at 3.52 and 2 at 3.66 Å) and 4 Tl (3 at 3.62 and 1 at 3.72 Å). Pb has 6 Te (4 at 3.36 and 2 at 3.37 Å) [PbTe₆ octahedron]. Te1 has 2 Pb at 3.37 Å and 8 Tl at 3.66 Å. Te2 has 6 Tl (2 at 3.21 and 4 at 3.52 Å) and 2 Pb at 3.36 Å.", "Formation energy: −0.328 eV per atom, from hcp Tl (space group P6_3/mmc), fcc Pb (space group Fm-3m) and trigonal Te (space group P3_121).", "Magnetism: no moments survive from a start with parallel spins.", "Band gap (PBE): 0.14 eV, direct, at Γ. Spin–orbit coupling, which is left out, may narrow or close this gap. In our tests on 186 insulators with lead, pooled over methods from PBE and r²SCAN to hybrids and G₀W₀, it took 0.3 eV off the gap in the median, and up to 1.4."]}, "run_times": {"this_calculation": ["VASP, PBE single point (16 atoms, 2×2×2 k-mesh, spin-polarised, light settings): 93 s on 32 vCPUs (Intel Xeon).", "The learned potential PET-OMat, finite-difference Hessian to precondition DFT's relaxation, 2 runs (16 atoms): 8 to 9 s each on 4 vCPUs (Intel Xeon).", "VASP, PBE relaxation, 2 runs (16 atoms): 3.0 min (3×3×3 k-mesh, 4 steps) and 4.7 min (75 k-points, 3 steps) on 32 vCPUs (AMD EPYC).", "VASP, PBE single point with band energies (16 atoms, 75 k-points, bands at 48 k-points): 4.9 min on 32 vCPUs (AMD EPYC).", "Together these used 7.6 vCPU-hours."]}}